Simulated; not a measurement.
{"formula": "Ti9SnO20", "space_group": "C2/m", "property": "Seebeck coefficient against doping and temperature", "of": {"carriers": "holes"}, "method": {"name": "Boltzmann equation at a constant relaxation time, on HSE06's bands with spin–orbit coupling, as our own script fitted them to its levels and r²SCAN's", "program": "The DFT code and BoltzTraP2 26.3.1", "known_error": "In our only tests with gaps over 1 eV in r²SCAN, on three oxides and TiCoSb, whose gaps reach 2.2 eV, it fell short of all 14 measured coefficients, typically by a third."}, "notes": ["But for a few atoms, the crystal's cell is nearly 5 copies of a smaller one. The smaller cell's bands and phonon branches are folded into this one's zone, so a gap may be direct, or a state or mode lie at Γ, only by that folding.", "BoltzTraP2 interpolated the bands from 215 k-points that symmetry leaves distinct, and misses further points near the edges by about 4 meV.", "Each mass is that of one parabolic band with as many holes and the same conductivity or Seebeck coefficient.", "The values without an axis are for grains of all orientations side by side. In so low a symmetry the axes are the conductivity's principal ones, which are found anew at each doping and temperature.", "While one sign of carrier conducts, the coefficient depends on how the relaxation time changes with energy, and not on its length. The second set of values has scattering in proportion to the density of states, which in doped crystals missed measurements by more, nearly always falling short, and sometimes had the wrong sign.", "The highest power factor is sought among the dopings of 10¹⁷ to 10²¹ per cm³ that give the coefficient the carriers' own sign, and leave the Fermi level within 0.5 eV of the gap.", "Doping only moves the Fermi level in the static crystal's bands, which is crude at 10²¹ per cm³. Phonon drag and polarons are left out, and whether the crystal can be so doped or so heated isn't calculated.", "The remaining notes are on the crystal's structure and ground state.", "The gap in r²SCAN is typically 20 to 30% too narrow, by our tests."], "values": {"net_doping_per_cm3": [1e+18, 1e+19, 1e+20, 1e+21], "seebeck_coefficient_microvolt_per_K": {"300 K": [576, 378, 188, 52], "600 K": [660, 462, 266, 94], "900 K": [706, 508, 311, 127]}, "seebeck_coefficient_with_scattering_by_density_of_states_microvolt_per_K": {"300 K": [530, 334, 151, 30], "600 K": [615, 417, 224, 59], "900 K": [660, 462, 266, 85]}, "seebeck_coefficient_by_axis_microvolt_per_K": {"best conducting": {"300 K": [576, 378, 189, 52], "600 K": [662, 464, 268, 100], "900 K": [712, 514, 317, 136]}, "second": {"300 K": [573, 376, 186, 50], "600 K": [656, 457, 262, 86], "900 K": [698, 500, 303, 116]}, "third": {"300 K": [578, 380, 190, 55], "600 K": [663, 465, 269, 95], "900 K": [709, 511, 314, 128]}}, "conductivity_over_relaxation_time_1e18_per_ohm_m_s": {"300 K": [0.015, 0.15, 1.5, 15], "600 K": [0.015, 0.15, 1.5, 14], "900 K": [0.014, 0.14, 1.4, 13]}, "conductivity_over_relaxation_time_by_axis_1e18_per_ohm_m_s": {"best conducting": {"300 K": [0.017, 0.17, 1.8, 17], "600 K": [0.017, 0.17, 1.7, 16], "900 K": [0.017, 0.17, 1.6, 15]}, "second": {"300 K": [0.016, 0.16, 1.6, 15], "600 K": [0.016, 0.16, 1.6, 14], "900 K": [0.014, 0.14, 1.4, 12]}, "third": {"300 K": [0.012, 0.12, 1.2, 12], "600 K": [0.012, 0.12, 1.2, 11], "900 K": [0.011, 0.11, 1.1, 10]}}, "fermi_level_below_the_valence_band_top_eV": {"300 K": [-0.11, -0.05, 0.02, 0.19], "600 K": [-0.27, -0.15, -0.02, 0.18], "900 K": [-0.45, -0.27, -0.09, 0.15]}, "conductivity_mass_in_electron_masses": {"300 K": [1.9, 1.9, 1.8, 1.9], "600 K": [1.9, 1.9, 1.9, 2.0], "900 K": [2.0, 2.0, 2.0, 2.2]}, "seebeck_mass_in_electron_masses": {"300 K": [1.9, 1.9, 1.9, 1.8], "600 K": [1.8, 1.8, 1.8, 1.7], "900 K": [1.7, 1.7, 1.7, 1.6]}, "highest_power_factor_over_relaxation_time_1e10_W_per_m_K2_s": {"300 K": 5.8, "600 K": 14, "900 K": 22}, "doping_at_that_power_factor_per_cm3": {"300 K": 2e+20, "600 K": 4e+20, "900 K": 6e+20}, "seebeck_coefficient_at_that_power_factor_microvolt_per_K": {"300 K": 138, "600 K": 151, "900 K": 164}, "gap_of_these_bands_eV": 3.44}, "structure": {"cell": {"a": 13.591, "b": 6.521, "c": 7.188, "beta": 94.26}, "sites": [["Ti", "2a", 0, 0, 0], ["Ti", "4i", 0.2007, 0, 0.189], ["Ti", "4i", 0.2067, 0, 0.6928], ["Ti", "4i", 0.4005, 0, 0.4037], ["Ti", "4i", 0.3999, 0, 0.906], ["Sn", "2c", 0, 0, 0.5], ["O", "4g", 0, 0.3058, 0], ["O", "4i", 0.0625, 0, 0.2503], ["O", "4i", 0.139, 0, 0.9441], ["O", "4i", 0.2603, 0, 0.4545], ["O", "4i", 0.3383, 0, 0.1401], ["O", "4i", 0.4611, 0, 0.6543], ["O", "8j", 0.1054, 0.201, 0.6063], ["O", "8j", 0.1989, 0.3051, 0.1995]], "relaxed_in": "r²SCAN", "starting_structure": "a calculated one from the Materials Project"}, "ground_state": {"method": "r²SCAN", "program": "dft", "energy_above_hull_meV_per_atom": 23, "magnetic_order": "none"}, "notes_on_the_results": {"notes": ["The bands are r²SCAN's, corrected by a fit to HSE06's own levels at 38 k-points. Near the edges the fit misses a point that is left out of it by about 3 meV, on average.", "The bands have a gap of 3.44 eV, against a gap of 2.27 eV in r²SCAN with spin–orbit coupling.", "Within 0.3 eV of their top, the valence bands have maxima at Γ (one valley)."]}, "run_times": {"this_property": ["r²SCAN+SOC single point with band energies, 7 runs (30 atoms, 36 k-points): from 21 s (bands at 8 k-points) to 57 s (bands at 47 k-points) on 16 vCPUs (AMD EPYC), summing to 5.1 min.", "Gaussian-process model of a hybrid's correction to the bands, 3 runs: 1 to 2 s each on 4 vCPUs (AMD EPYC), summing to 5 s.", "HSE06+SOC single point with band energies, 5 runs (30 atoms, 18 k-points, bands at 6 k-points, light settings): 73 s to 2.2 min each on 32 vCPUs (AMD EPYC), summing to 9.5 min.", "BoltzTraP2, band interpolation and Boltzmann transport (30 atoms, 24 bands, 215 irreducible k-points): 6 s on 4 vCPUs (AMD EPYC).", "BoltzTraP2, band interpolation and search for valleys (30 atoms, 24 bands, 215 irreducible k-points): 2 s on 4 vCPUs (AMD EPYC).", "Together these used 6.4 vCPU-hours."]}}